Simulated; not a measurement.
{"formula": "CaEuAu2Bi2", "space_group": "P3m1", "property": "orbital make-up of the electronic states", "method": {"name": "r²SCAN+rVV10, with Löwdin's projections of the states", "program": "our DFT code", "known_error": "In our tests on 61 crystals, our DFT code and VASP agreed within 0.05 eV on a centre and 1 point on a share nine times in ten, but another choice of orbitals often changes a share by 10 to 60% of itself, and typically moves a centre by 0.1 eV, or by 0.3 for an early metal's d and 0.7 for a metal's p."}, "notes": ["Our DFT code projects the states on free atoms' orbitals, made orthogonal by Löwdin's method, and our own script averages over energy, so counts and shares are approximate.", "A shell's centre is the mean energy of the middle 80% of its filled states, over all its element's atoms, and its marks are the means around their 10% and 90% points. Its count includes its share of the bonds, so a formally empty shell has one too.", "Energies are from the Fermi level, and states are counted down to −12 eV, or −17 for Eu 5d, Bi 6s and Bi 6p. A shell may have gaps between its marks, so its centre is a mean and needn't be a level. Weight in a distant band can pull a mark far out, and the centre too.", "Densities of states are of both spins, and are converged to about 5%, except beside narrow peaks and in dips. Those at the Fermi level are averaged over about 0.1 eV, so beside a steep edge they take in its tail.", "The rest of the states lies in shells that aren't named, such as most elements' outer s, or in no orbital, as between the atoms. Most metals' empty p shells aren't projected on, so their neighbours' counts and shares take in part of that weight.", "The empty d shell of Ca is projected on for the shares, and not for the counts.", "The d shells of Ca and Eu are wide enough to take in part of the neighbours' states, so their weight in the filled states and at the Fermi level can be too high.", "These states are calculated without spin–orbit coupling, which would split Au 5d, Bi 6p and Eu 4f.", "The remaining notes are on the crystal's structure and ground state.", "r²SCAN puts Eu's filled 4f levels too high, which narrows the gap of a compound of divalent Eu or closes it, and its volume can be 5% too small."], "caution": "The crystal's structure or ground state is in some doubt; see the notes after the results.", "structure": {"cell": {"a": 4.811, "c": 7.871}, "sites": [["Ca", "1a", 0, 0, 0], ["Eu", "1a", 0, 0, 0.4971], ["Au", "1b", "1/3", "2/3", 0.1755], ["Au", "1c", "2/3", "1/3", 0.6934], ["Bi", "1b", "1/3", "2/3", 0.7797], ["Bi", "1c", "2/3", "1/3", 0.2724]], "relaxed_in": "r²SCAN+rVV10", "starting_structure": "a calculated one from the Open Quantum Materials Database"}, "values": {"filled_shells": {"Eu 5d": {"electrons_per_atom": 1.7, "centre_eV": null, "lower_mark_eV": null, "upper_mark_eV": -1.2}, "Eu 4f": {"electrons_per_atom": 6.9, "centre_eV": -0.5, "lower_mark_eV": -0.6, "upper_mark_eV": -0.4}, "Au 5d": {"electrons_per_atom": 9.7, "centre_eV": -5.23, "lower_mark_eV": -5.9, "upper_mark_eV": -4.1}, "Bi 6s": {"electrons_per_atom": 1.7, "centre_eV": -11.83, "lower_mark_eV": -12.3, "upper_mark_eV": -7.4}, "Bi 6p": {"electrons_per_atom": 3.9, "centre_eV": -3.31, "lower_mark_eV": -6.1, "upper_mark_eV": -1.3}}, "states_at_the_fermi_level_per_eV_per_atom": 0.07, "mean_states_per_eV_per_atom_in_ranges_from_the_fermi_level": {"−1.5 to 0 eV": 0.94, "−0.3 to 0 eV": 0.099, "0 to 0.3 eV": 0.19, "0 to 1.5 eV": 0.5}, "shares_at_the_fermi_level_percent": {"Bi 6p": 31, "Eu 4f": 18, "Eu 5d": 13, "Ca 3d": 8, "Au 5d": 7, "Bi 6s": 4, "the rest": 20}, "states_at_the_fermi_level_per_eV_per_atom_of_its_element": {"Ca 3d": 0.032, "Eu 5d": 0.055, "Eu 4f": 0.076, "Au 5d": 0.014, "Bi 6s": 0.008, "Bi 6p": 0.066}}, "ground_state": {"method": "r²SCAN+rVV10", "program": "our DFT code", "energy_above_hull_meV_per_atom": 20, "magnetic_order": "ferromagnetic", "kind_of_order_is_decided_in_this_method": false}, "notes_on_the_results": {"notes": ["Part of Eu 5d lies far down, among the s bands, which pull its lower mark down to −10.5 eV, and can pull its centre too, which comes out at −3.88 eV, so neither is given as a value.", "Within 1.5 eV of the Fermi level the density of states, per eV and atom and averaged over about 0.1 eV, is highest (5.25) at −0.50 eV. It stays above half of that from −0.62 to −0.38 eV. Within 1.5 eV of the Fermi level it is lowest (0.061) at −0.05 eV.", "The remaining notes are on the crystal's structure and ground state.", "The magnetic order is undecided, since the lowest states are too close to rank with confidence.", "Spin–orbit coupling takes the ground state's density of states at the Fermi level from 0.07 to 0.10 per eV per atom.", "r²SCAN+rVV10 can choose the wrong magnetic order in a metal."]}, "run_times": {"this_property": ["Our DFT code, r²SCAN+rVV10 single point with density of states, 2 runs (6 atoms, 405 k-points, 2,304-point k-mesh for the density of states, spin-polarised): 32 s to 2.3 min each on 16 vCPUs.", "Of these, the runs added for the analysis of the shells (methods run: r²SCAN+rVV10) used 8.5 vCPU-minutes.", "Of these, the runs added for the analysis of the Fermi level (methods run: r²SCAN+rVV10) used 37 vCPU-minutes.", "A calculation may also rest on runs that weren't added for it."]}}